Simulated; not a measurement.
{"formula": "AlCl3", "space_group": "C2/m", "property": "an error bar on a formation energy", "method": {"name": "BEEF-vdW's ensemble, starting from the crystal as relaxed in r²SCAN+rVV10", "program": "VASP 6.6.1", "settings": {"compare": "elements"}, "run_in": "BEEF-vdW", "as_run": ["Energies in BEEF-vdW, by VASP. Each spread is one standard deviation over its ensemble of functionals, with the structures and densities held.", "The crystal was relaxed again in BEEF-vdW, and its volume grew by 9.3%."], "by_quantity": ["formation energy: BEEF-vdW, with its ensemble's spread"], "in_general": "The crystal, its elements and competing phases are relaxed in BEEF-vdW, a trained functional with an ensemble of variants (Wellendorff et al., 2012). Of our 124 nonmagnetic compounds, 65% had a measured enthalpy within one spread. BEEF-vdW's formation enthalpies were 0.18 eV per atom too shallow for insulators, 0.12 for carbides, nitrides and borides, and about right for intermetallics. The spread misses errors that all variants share, as in NiO. VASP gives the energies, their parts, forces and stresses, and ASE makes the ensemble's members from the parts. Our own scripts step the structures to their minima, take differences between phases, and work out the members' spread and shares."}, "notes": ["Energies in BEEF-vdW, by VASP. Each spread is one standard deviation over its ensemble of functionals, with the structures and densities held.", "It wasn't set against any competing phase."], "caution": "Some of these results are doubtful; see the notes after them.", "values": {"formation_energy_in_BEEF-vdW_in_eV_per_atom": "-1.642 (relaxed again to a volume 9% larger than its ground state's)", "spread_of_the_formation_energy_over_BEEF-vdW's_ensemble_in_eV_per_atom": "0.207 (relaxed again to a volume 9% larger than its ground state's)"}, "structure": {"cell": {"a": 5.924, "b": 10.254, "c": 6.12, "beta": 108.36}, "sites": [["Al", "4g", 0, 0.1665, 0], ["Cl", "4i", 0.2165, 0, 0.2294], ["Cl", "8j", 0.2478, 0.1783, 0.7727]], "relaxed_in": "r²SCAN+rVV10", "starting_structure": "a measured one from the Crystallography Open Database"}, "notes_on_the_results": {"notes": ["The crystal was relaxed again in BEEF-vdW, and its volume grew by 9.3%.", "Formation energy: −1.642 eV per atom, with a spread of 0.207, from fcc Al (space group Fm-3m) and Cl₂ molecules.", "In BEEF-vdW the crystal relaxed again to a volume 9% larger than its ground state's. So a difference from a value for the ground state's structure may be partly the structure's."], "on_the_method": {"uncertainty_of_the_calculation": {"formation energy": "0.21 eV per atom"}}}, "run_times": {"this_calculation": ["VASP, BEEF-vdW single point (8 atoms, 3×3×3 k-mesh, light settings): 12 s on 16 vCPUs (AMD EPYC).", "The learned potential PET-OMat, finite-difference Hessian to precondition DFT's relaxation, 2 runs (8 atoms): 9 to 11 s each on 4 vCPUs (AMD EPYC).", "VASP, BEEF-vdW relaxation, 2 runs (8 atoms): 2.3 min (96 k-points, 3 steps) and 2.4 min (3×3×3 k-mesh, 5 steps) on 16 vCPUs.", "VASP, BEEF-vdW single point with its error ensemble, 3 runs: from 16 s (1 atom, 19×19×19 k-mesh) to 2.6 min (2 atoms, 1 k-point) on 16 vCPUs, summing to 3.6 min.", "Together these used 2.3 vCPU-hours."]}}